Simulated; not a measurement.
{"formula": "BaSi2O5", "space_group": "Pnma", "property": "Seebeck coefficient against doping and temperature", "of": {"carriers": "holes"}, "method": {"name": "Boltzmann equation at a constant relaxation time, on HSE06's bands with spin–orbit coupling, as our own script fitted them to its levels and r²SCAN's", "program": "The DFT code and BoltzTraP2 26.3.1", "known_error": "In our only tests with gaps over 1 eV in r²SCAN, on three oxides and TiCoSb, whose gaps reach 2.2 eV, it fell short of all 14 measured coefficients, typically by a third. Our checks add no k-points between the lines that a note describes, so a value can occasionally be off by several times what they show, above all where many bands cross near an edge, as in a supercell."}, "notes": ["Each mass is that of one parabolic band with as many holes and the same conductivity or Seebeck coefficient.", "The values without an axis are for grains of all orientations side by side.", "While one sign of carrier conducts, the coefficient depends on how the relaxation time changes with energy, and not on its length. The second set of values has scattering in proportion to the density of states, which in doped crystals missed measurements by more, nearly always falling short, and sometimes had the wrong sign.", "The highest power factor is sought among the dopings of 10¹⁷ to 10²¹ per cm³ that give the coefficient the carriers' own sign, and leave the Fermi level within 0.5 eV of the gap.", "Doping only moves the Fermi level in the static crystal's bands, which is crude at 10²¹ per cm³. Phonon drag and polarons are left out, and whether the crystal can be so doped or so heated isn't calculated.", "The remaining notes are on the crystal's structure and ground state.", "A crystal with this formula and space group has been made, but this one began from another, predicted structure, and needn't have the same arrangement of atoms.", "The gap in r²SCAN is typically 20 to 30% too narrow, by our tests."], "caution": "Some of these results are doubtful; see the notes after them.", "values": {"net_doping_per_cm3": [1e+18, 1e+19, 1e+20, 1e+21], "seebeck_coefficient_microvolt_per_K": {"300 K": [754, 555, 358, 169], "600 K": [830, 632, 434, 237], "900 K": [870, 672, 474, 276]}, "seebeck_coefficient_with_scattering_by_density_of_states_microvolt_per_K": {"300 K": [676, 478, 281, 98], "600 K": [783, 584, 386, 194], "900 K": [840, 642, 444, 249]}, "seebeck_coefficient_by_axis_microvolt_per_K": {"a": {"300 K": [758, 559, 362, 174], "600 K": [842, 644, 446, 250], "900 K": [884, 686, 487, 290]}, "b": {"300 K": [748, 550, 353, 165], "600 K": [823, 624, 426, 229], "900 K": [861, 663, 465, 267]}, "c": {"300 K": [null, null, null, null], "600 K": [null, null, null, null], "900 K": [null, null, null, null]}}, "conductivity_over_relaxation_time_1e18_per_ohm_m_s": {"300 K": [0.0032, 0.032, 0.31, 2.6], "600 K": [null, null, null, null], "900 K": [null, null, null, null]}, "conductivity_over_relaxation_time_by_axis_1e18_per_ohm_m_s": {"a": {"300 K": [0.0023, 0.023, 0.23, 1.9], "600 K": [0.0013, 0.013, 0.13, 1.2], "900 K": [0.00095, 0.0095, 0.095, 0.91]}, "b": {"300 K": [0.0029, 0.029, 0.28, 2.3], "600 K": [0.0014, 0.014, 0.14, 1.3], "900 K": [0.00096, 0.0095, 0.095, 0.9]}, "c": {"300 K": [null, null, null, null], "600 K": [null, null, null, null], "900 K": [null, null, null, null]}}, "fermi_level_below_the_valence_band_top_eV": {"300 K": [-0.17, -0.11, -0.05, 0.01], "600 K": [-0.41, -0.29, -0.17, -0.05], "900 K": [-0.66, -0.48, -0.3, -0.12]}, "conductivity_mass_in_electron_masses": {"300 K": [8.8, 8.8, 9.0, 11], "600 K": [null, null, null, null], "900 K": [null, null, null, null]}, "seebeck_mass_in_electron_masses": {"300 K": [7.5, 7.5, 7.5, 7.3], "600 K": [6.8, 6.8, 6.8, 6.6], "900 K": [6.2, 6.2, 6.2, 6.0]}, "highest_power_factor_over_relaxation_time_1e10_W_per_m_K2_s": {"300 K": 7.5, "600 K": null, "900 K": null}, "doping_at_that_power_factor_per_cm3": {"300 K": 8e+20, "600 K": null, "900 K": null}, "seebeck_coefficient_at_that_power_factor_microvolt_per_K": {"300 K": 187, "600 K": null, "900 K": null}, "gap_of_these_bands_eV": 6.58}, "structure": {"cell": {"a": 5.115, "b": 7.469, "c": 13.249}, "sites": [["Ba", "4c", 0.1933, 0.25, 0.038], ["Si", "8d", 0.1892, 0.0391, 0.3019], ["O", "4c", 0.1532, 0.25, 0.2696], ["O", "8d", 0.1041, 0.0425, 0.7187], ["O", "8d", 0.2186, 0.5205, 0.9154]], "relaxed_in": "r²SCAN", "starting_structure": "a calculated one from the Alexandria database"}, "ground_state": {"method": "r²SCAN", "program": "dft", "energy_above_hull_meV_per_atom": 94, "magnetic_order": "none"}, "notes_on_the_results": {"notes": ["The holes are so heavy that they may hop rather than move in bands, which the calculation assumes.", "The bands are r²SCAN's, corrected by a fit to HSE06's own levels at 35 k-points. Near the edges the fit misses a point that is left out of it by about 4 meV, on average.", "The bands have a gap of 6.58 eV, against a gap of 5.53 eV in r²SCAN with spin–orbit coupling.", "The sums count the calculated bands' states within 1.2 eV of the band edges, with BoltzTraP2's limit on the Fermi function's argument (fd._FD_XMAX) set to 60. For the second set, our script finds the mean squared velocity at each energy in bins of 0.005 meV, on up to eight randomly shifted k-meshes.", "BoltzTraP2 interpolated the bands from 315 k-points that symmetry leaves distinct, and misses further points near the edges by about 2 meV. The crystal's lattice planes lie up to 13.2 Å apart, so each k-point near a band edge was put on a line of 16 across the zone, at right angles to those planes. As a check, the sums were repeated with lines of half as many, and with a Fourier series that is smoother from one line to the next, each time with other random shifts. That changes the given tables of Seebeck coefficients and conductivities by 5% or less, with a coefficient's size taken as at least 86 μV/K and at most 500. Any that it changes by over 5%, or doesn't give, is null, as is an axis's coefficient wherever its conductivity is. So is any mass or power factor that rests on one, or itself changes by over 10%, or whose best doping isn't settled.", "The remaining notes are on the crystal's structure and ground state.", "The crystal lies 94 meV per atom above another structure of this formula, a measured one (COD 9000082) in space group Pnma too but with its atoms arranged differently."]}, "run_times": {"this_property": ["r²SCAN+SOC single point with band energies, 4 runs (32 atoms, 24 k-points): from 13 s (bands at 5 k-points) to 97 s (bands at 33 k-points) on 16 vCPUs, summing to 3.2 min.", "Gaussian-process model of a hybrid's correction to the bands, 3 runs: 1 to 2 s each on 4 vCPUs (AMD EPYC), summing to 4 s.", "HSE06+SOC single point with band energies, 3 runs (32 atoms, 8 k-points, light settings): from 89 s to 4.1 min (both of those: bands at 9 k-points) on 32 vCPUs, summing to 9.0 min.", "r²SCAN+SOC single point with band energies, 3 runs (32 atoms, 24 k-points): from 2.4 min to 3.1 min (both of those: bands at 79 k-points) on 16 vCPUs (Intel Xeon), summing to 8.1 min.", "BoltzTraP2, band interpolation and Boltzmann transport, 3 runs (32 atoms, 22 bands): from 23 s to 39 s (both of those: 315 irreducible k-points) on 4 vCPUs (AMD EPYC), summing to 89 s.", "Together these used 7.9 vCPU-hours."]}}